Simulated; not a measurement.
{"series": "Quadrupole couplings: pairs of H in oxygen vacancies in amorphous In–Zn oxide (In:Zn = 1:5)", "what_changes": "the site", "about": "These values are gathered from the members' own records, and the series may have further members that aren't given here. A pair of members is compared in the methods that have both. The methods disagree on it if two put it in opposite orders, each by more than any stated margin, and it's otherwise too close to tell if one is within that margin. Signs are counted likewise. A percentage is null where the mean size is within the margin. Agreement between methods doesn't show that they're right.", "quantities": [{"quantity": "the size of ²H's C_Q at an H on metal at charge 0, in MHz", "methods_and_checks": ["Plane-wave PAW DFT in VASP 6.6.1, with the potentials In_d, Ga_d_GW, Zn, O and H, at 450 eV, in a periodic amorphous cell of about 72 metal atoms, made self-consistent at the one k-point (¼, ¼, ¼). Each run begins with a rough one in PBEsol, which in a charged cell gives a BRMIX warning, as it starts from neutral atoms. Every run is a single point at a structure that r²SCAN relaxed in our DFT code, in a cell that a learned potential had quenched. A defect's structure is a minimum from a search about one site. It needn't be the lowest there, nor its charge the stable one. The cell has one defect for about 100 O, and a uniform background cancels any charge. Its O are matched to the perfect film's by the least movement, which also names any vacant site, and a distance from the defect is from the nearest of that site and its H. r²SCAN and LAK are meta-GGAs, and HSE06 is a screened hybrid. A quadrupole coupling, as NMR sees it, is C_Q = eQV_zz/h, where V_zz is the largest principal value in size of the electric field gradient at the nucleus, with the atoms at rest and no spin. η is that tensor's asymmetry, from 0 to 1, and near 1 the sign of C_Q means little. Q is 2.85783 for ²H, −25.58 for ¹⁷O, 772 for ¹¹⁵In, 107 for ⁷¹Ga and 122 for ⁶⁷Zn, in mb (Pyykkö, Mol. Phys. 116, 1328, 2018), the last good to 8%. The cores are frozen, so their polarisation is left out. The atoms described are any H, any hydroxyl's O, the nearest metal to any H on metal and, where electrons are trapped, the nearby metal or pair of metals whose spheres gain most s electrons in r²SCAN. Beside an H, those must also match the metals that hold the electrons in our DFT code. If that leaves no O or no metal, the most changed one is added, which is that within 4 Å whose 1s level the defect moves most, up or down. In, Ga and Zn count as bonded to O within 2.65, 2.35 and 2.5 Å, and to H within 2.45, 2.2 and 2.25, and H to O within 1.3. Against PySCF's r²SCAN with all electrons in 11 small molecules, the gradients at In, Ga and Zn were on average 10 to 12% too small with the usual potentials, and 2 to 4% with semicore ones, which free the next s and p shells. With either they were about 4% too small at O, and 3% too large at H. In four cells of amorphous InGaZnO₄, semicore potentials raised In's by 10%, Ga's by 9% and Zn's by 4%. No value here is corrected for that. In five defects' cells with the usual potentials, a cutoff of 600 eV or four k-points moved an element's in r²SCAN by under 1% on average. No larger cell was tried, and no second code has repeated a film. Against seven measured couplings of Zn, Ga and O in crystalline oxides and hydroxides, r²SCAN's median miss was 20%, which misses our bar of 15%, LAK's 20% and HSE06's 18%. r²SCAN's were 20 to 26% too small at three Ga, 43% at the one Zn, and up to 17% too large at three O. With semicore potentials, which we tried afterwards, its median miss was 18%. We found none at In or H, or in a film."], "members": [{"member": "cell 1, site 141, H 149 (In2)", "r²SCAN": 0.064, "LAK": 0.067, "HSE06": 0.064}, {"member": "cell 1, site 141, H 150 (In2)", "r²SCAN": 0.085, "LAK": 0.088, "HSE06": 0.088}, {"member": "cell 2, site 143, H 149 (InZn2)", "r²SCAN": 0.052, "LAK": 0.054, "HSE06": 0.054}, {"member": "cell 2, site 143, H 150 (Zn2)", "r²SCAN": 0.056, "LAK": 0.058, "HSE06": 0.056}, {"member": "cell 3, site 128, H 149 (InZn)", "r²SCAN": 0.058, "LAK": 0.06, "HSE06": 0.06}, {"member": "cell 3, site 128, H 150 (InZn)", "r²SCAN": 0.07, "LAK": 0.072, "HSE06": 0.072}, {"member": "cell 4, site 113, H 149 (Zn3)", "r²SCAN": 0.041, "LAK": 0.042, "HSE06": 0.043}, {"member": "cell 4, site 113, H 150 (Zn2)", "r²SCAN": 0.045, "LAK": 0.047, "HSE06": 0.047}, {"member": "cell 5, site 147, H 149 (InZn)", "r²SCAN": 0.061, "LAK": 0.063, "HSE06": 0.063}, {"member": "cell 5, site 147, H 150 (InZn)", "r²SCAN": 0.047, "LAK": 0.049, "HSE06": 0.049}, {"member": "cell 6, site 120, H 149 (Zn2)", "r²SCAN": 0.09, "LAK": 0.092, "HSE06": 0.093}, {"member": "cell 6, site 120, H 150 (Zn2)", "r²SCAN": 0.049, "LAK": 0.05, "HSE06": 0.051}], "agreement": {"margin": 0.002, "all methods": {"on_each_member's_sign": {"agree": 12, "disagree": 0}, "on_each_pair's_order": {"agree": 61, "disagree": 0, "too_close_to_tell": 5}}, "LAK against r²SCAN": {"on_each_member's_sign": {"agree": 12, "disagree": 0}, "on_each_pair's_order": {"agree": 63, "disagree": 0, "too_close_to_tell": 3}, "mean_difference": 0.002, "mean_absolute_difference_as_percent_of_the_mean_size": 3.3, "mean_absolute_difference_in_changes_between_members_as_percent_of_their_mean_size": 3.4}, "HSE06 against r²SCAN": {"on_each_member's_sign": {"agree": 12, "disagree": 0}, "on_each_pair's_order": {"agree": 61, "disagree": 0, "too_close_to_tell": 5}, "mean_difference": 0.00183, "mean_absolute_difference_as_percent_of_the_mean_size": 3.1, "mean_absolute_difference_in_changes_between_members_as_percent_of_their_mean_size": 5.2}}}, {"quantity": "the size of ²H's C_Q at a hydroxyl's H at charge +2, in MHz", "methods_and_checks": ["Plane-wave PAW DFT in VASP 6.6.1, with the potentials In_d, Ga_d_GW, Zn, O and H, at 450 eV, in a periodic amorphous cell of about 72 metal atoms, made self-consistent at the one k-point (¼, ¼, ¼). Each run begins with a rough one in PBEsol, which in a charged cell gives a BRMIX warning, as it starts from neutral atoms. Every run is a single point at a structure that r²SCAN relaxed in our DFT code, in a cell that a learned potential had quenched. A defect's structure is a minimum from a search about one site. It needn't be the lowest there, nor its charge the stable one. The cell has one defect for about 100 O, and a uniform background cancels any charge. Its O are matched to the perfect film's by the least movement, which also names any vacant site, and a distance from the defect is from the nearest of that site and its H. r²SCAN and LAK are meta-GGAs, and HSE06 is a screened hybrid. A quadrupole coupling, as NMR sees it, is C_Q = eQV_zz/h, where V_zz is the largest principal value in size of the electric field gradient at the nucleus, with the atoms at rest and no spin. η is that tensor's asymmetry, from 0 to 1, and near 1 the sign of C_Q means little. Q is 2.85783 for ²H, −25.58 for ¹⁷O, 772 for ¹¹⁵In, 107 for ⁷¹Ga and 122 for ⁶⁷Zn, in mb (Pyykkö, Mol. Phys. 116, 1328, 2018), the last good to 8%. The cores are frozen, so their polarisation is left out. The atoms described are any H, any hydroxyl's O, the nearest metal to any H on metal and, where electrons are trapped, the nearby metal or pair of metals whose spheres gain most s electrons in r²SCAN. Beside an H, those must also match the metals that hold the electrons in our DFT code. If that leaves no O or no metal, the most changed one is added, which is that within 4 Å whose 1s level the defect moves most, up or down. In, Ga and Zn count as bonded to O within 2.65, 2.35 and 2.5 Å, and to H within 2.45, 2.2 and 2.25, and H to O within 1.3. Against PySCF's r²SCAN with all electrons in 11 small molecules, the gradients at In, Ga and Zn were on average 10 to 12% too small with the usual potentials, and 2 to 4% with semicore ones, which free the next s and p shells. With either they were about 4% too small at O, and 3% too large at H. In four cells of amorphous InGaZnO₄, semicore potentials raised In's by 10%, Ga's by 9% and Zn's by 4%. No value here is corrected for that. In five defects' cells with the usual potentials, a cutoff of 600 eV or four k-points moved an element's in r²SCAN by under 1% on average. No larger cell was tried, and no second code has repeated a film. Against seven measured couplings of Zn, Ga and O in crystalline oxides and hydroxides, r²SCAN's median miss was 20%, which misses our bar of 15%, LAK's 20% and HSE06's 18%. r²SCAN's were 20 to 26% too small at three Ga, 43% at the one Zn, and up to 17% too large at three O. With semicore potentials, which we tried afterwards, its median miss was 18%. We found none at In or H, or in a film."], "members": [{"member": "cell 1, site 141, H 149 (InZn2)", "r²SCAN": 0.279, "LAK": 0.278, "HSE06": 0.281}, {"member": "cell 2, site 143, H 150 (InZn2)", "r²SCAN": 0.241, "LAK": 0.24, "HSE06": 0.242}, {"member": "cell 3, site 128, H 150 (InZn)", "r²SCAN": 0.143, "LAK": 0.138, "HSE06": 0.142}, {"member": "cell 4, site 113, H 150 (Zn3)", "note": "Its form leaves a lasting rearrangement of the film.", "r²SCAN": 0.139, "LAK": 0.134, "HSE06": 0.139}, {"member": "cell 5, site 147, H 150 (In2Zn)", "r²SCAN": 0.205, "LAK": 0.203, "HSE06": 0.206}, {"member": "cell 6, site 120, H 150 (InZn2)", "r²SCAN": 0.196, "LAK": 0.194, "HSE06": 0.195}], "agreement": {"margin": 0.002, "all methods": {"on_each_member's_sign": {"agree": 6, "disagree": 0}, "on_each_pair's_order": {"agree": 15, "disagree": 0}}, "LAK against r²SCAN": {"on_each_member's_sign": {"agree": 6, "disagree": 0}, "on_each_pair's_order": {"agree": 15, "disagree": 0}, "mean_difference": -0.00267, "mean_absolute_difference_as_percent_of_the_mean_size": 1.3, "mean_absolute_difference_in_changes_between_members_as_percent_of_their_mean_size": 3.2}, "HSE06 against r²SCAN": {"on_each_member's_sign": {"agree": 6, "disagree": 0}, "on_each_pair's_order": {"agree": 15, "disagree": 0}, "mean_difference": 0.000333, "mean_absolute_difference_as_percent_of_the_mean_size": 0.5, "mean_absolute_difference_in_changes_between_members_as_percent_of_their_mean_size": 2.2}}}, {"quantity": "the size of ²H's C_Q at an H on metal at charge +2, in MHz", "methods_and_checks": ["Plane-wave PAW DFT in VASP 6.6.1, with the potentials In_d, Ga_d_GW, Zn, O and H, at 450 eV, in a periodic amorphous cell of about 72 metal atoms, made self-consistent at the one k-point (¼, ¼, ¼). Each run begins with a rough one in PBEsol, which in a charged cell gives a BRMIX warning, as it starts from neutral atoms. Every run is a single point at a structure that r²SCAN relaxed in our DFT code, in a cell that a learned potential had quenched. A defect's structure is a minimum from a search about one site. It needn't be the lowest there, nor its charge the stable one. The cell has one defect for about 100 O, and a uniform background cancels any charge. Its O are matched to the perfect film's by the least movement, which also names any vacant site, and a distance from the defect is from the nearest of that site and its H. r²SCAN and LAK are meta-GGAs, and HSE06 is a screened hybrid. A quadrupole coupling, as NMR sees it, is C_Q = eQV_zz/h, where V_zz is the largest principal value in size of the electric field gradient at the nucleus, with the atoms at rest and no spin. η is that tensor's asymmetry, from 0 to 1, and near 1 the sign of C_Q means little. Q is 2.85783 for ²H, −25.58 for ¹⁷O, 772 for ¹¹⁵In, 107 for ⁷¹Ga and 122 for ⁶⁷Zn, in mb (Pyykkö, Mol. Phys. 116, 1328, 2018), the last good to 8%. The cores are frozen, so their polarisation is left out. The atoms described are any H, any hydroxyl's O, the nearest metal to any H on metal and, where electrons are trapped, the nearby metal or pair of metals whose spheres gain most s electrons in r²SCAN. Beside an H, those must also match the metals that hold the electrons in our DFT code. If that leaves no O or no metal, the most changed one is added, which is that within 4 Å whose 1s level the defect moves most, up or down. In, Ga and Zn count as bonded to O within 2.65, 2.35 and 2.5 Å, and to H within 2.45, 2.2 and 2.25, and H to O within 1.3. Against PySCF's r²SCAN with all electrons in 11 small molecules, the gradients at In, Ga and Zn were on average 10 to 12% too small with the usual potentials, and 2 to 4% with semicore ones, which free the next s and p shells. With either they were about 4% too small at O, and 3% too large at H. In four cells of amorphous InGaZnO₄, semicore potentials raised In's by 10%, Ga's by 9% and Zn's by 4%. No value here is corrected for that. In five defects' cells with the usual potentials, a cutoff of 600 eV or four k-points moved an element's in r²SCAN by under 1% on average. No larger cell was tried, and no second code has repeated a film. Against seven measured couplings of Zn, Ga and O in crystalline oxides and hydroxides, r²SCAN's median miss was 20%, which misses our bar of 15%, LAK's 20% and HSE06's 18%. r²SCAN's were 20 to 26% too small at three Ga, 43% at the one Zn, and up to 17% too large at three O. With semicore potentials, which we tried afterwards, its median miss was 18%. We found none at In or H, or in a film."], "members": [{"member": "cell 1, site 141, H 150 (In)", "r²SCAN": 0.052, "LAK": 0.054, "HSE06": 0.052}, {"member": "cell 2, site 143, H 149 (InZn2)", "r²SCAN": 0.045, "LAK": 0.046, "HSE06": 0.047}, {"member": "cell 3, site 128, H 149 (Zn2)", "r²SCAN": 0.054, "LAK": 0.055, "HSE06": 0.057}, {"member": "cell 4, site 113, H 149 (Zn3)", "note": "Its form leaves a lasting rearrangement of the film.", "r²SCAN": 0.031, "LAK": 0.032, "HSE06": 0.033}, {"member": "cell 5, site 147, H 149 (In2Zn)", "r²SCAN": 0.046, "LAK": 0.048, "HSE06": 0.048}, {"member": "cell 6, site 120, H 149 (Zn2)", "r²SCAN": 0.056, "LAK": 0.058, "HSE06": 0.059}], "agreement": {"margin": 0.002, "all methods": {"on_each_member's_sign": {"agree": 6, "disagree": 0}, "on_each_pair's_order": {"agree": 12, "disagree": 0, "too_close_to_tell": 3}}, "LAK against r²SCAN": {"on_each_member's_sign": {"agree": 6, "disagree": 0}, "on_each_pair's_order": {"agree": 12, "disagree": 0, "too_close_to_tell": 3}, "mean_difference": 0.0015, "mean_absolute_difference_as_percent_of_the_mean_size": 3.2, "mean_absolute_difference_in_changes_between_members_as_percent_of_their_mean_size": 5.7}, "HSE06 against r²SCAN": {"on_each_member's_sign": {"agree": 6, "disagree": 0}, "on_each_pair's_order": {"agree": 12, "disagree": 0, "too_close_to_tell": 3}, "mean_difference": 0.002, "mean_absolute_difference_as_percent_of_the_mean_size": 4.2, "mean_absolute_difference_in_changes_between_members_as_percent_of_their_mean_size": 11.4}}}, {"quantity": "the size of ¹¹⁵In's C_Q at the nearest metal to an H on metal at charge 0, in MHz", "methods_and_checks": ["Plane-wave PAW DFT in VASP 6.6.1, with the potentials In_d, Ga_d_GW, Zn, O and H, at 450 eV, in a periodic amorphous cell of about 72 metal atoms, made self-consistent at the one k-point (¼, ¼, ¼). Each run begins with a rough one in PBEsol, which in a charged cell gives a BRMIX warning, as it starts from neutral atoms. Every run is a single point at a structure that r²SCAN relaxed in our DFT code, in a cell that a learned potential had quenched. A defect's structure is a minimum from a search about one site. It needn't be the lowest there, nor its charge the stable one. The cell has one defect for about 100 O, and a uniform background cancels any charge. Its O are matched to the perfect film's by the least movement, which also names any vacant site, and a distance from the defect is from the nearest of that site and its H. r²SCAN and LAK are meta-GGAs, and HSE06 is a screened hybrid. A quadrupole coupling, as NMR sees it, is C_Q = eQV_zz/h, where V_zz is the largest principal value in size of the electric field gradient at the nucleus, with the atoms at rest and no spin. η is that tensor's asymmetry, from 0 to 1, and near 1 the sign of C_Q means little. Q is 2.85783 for ²H, −25.58 for ¹⁷O, 772 for ¹¹⁵In, 107 for ⁷¹Ga and 122 for ⁶⁷Zn, in mb (Pyykkö, Mol. Phys. 116, 1328, 2018), the last good to 8%. The cores are frozen, so their polarisation is left out. The atoms described are any H, any hydroxyl's O, the nearest metal to any H on metal and, where electrons are trapped, the nearby metal or pair of metals whose spheres gain most s electrons in r²SCAN. Beside an H, those must also match the metals that hold the electrons in our DFT code. If that leaves no O or no metal, the most changed one is added, which is that within 4 Å whose 1s level the defect moves most, up or down. In, Ga and Zn count as bonded to O within 2.65, 2.35 and 2.5 Å, and to H within 2.45, 2.2 and 2.25, and H to O within 1.3. Against PySCF's r²SCAN with all electrons in 11 small molecules, the gradients at In, Ga and Zn were on average 10 to 12% too small with the usual potentials, and 2 to 4% with semicore ones, which free the next s and p shells. With either they were about 4% too small at O, and 3% too large at H. In four cells of amorphous InGaZnO₄, semicore potentials raised In's by 10%, Ga's by 9% and Zn's by 4%. No value here is corrected for that. In five defects' cells with the usual potentials, a cutoff of 600 eV or four k-points moved an element's in r²SCAN by under 1% on average. No larger cell was tried, and no second code has repeated a film. Against seven measured couplings of Zn, Ga and O in crystalline oxides and hydroxides, r²SCAN's median miss was 20%, which misses our bar of 15%, LAK's 20% and HSE06's 18%. r²SCAN's were 20 to 26% too small at three Ga, 43% at the one Zn, and up to 17% too large at three O. With semicore potentials, which we tried afterwards, its median miss was 18%. We found none at In or H, or in a film."], "members": [{"member": "cell 1, site 141, In 2 (4 O and 1 H)", "r²SCAN": 332.0, "LAK": 326.0, "HSE06": 345.0}, {"member": "cell 1, site 141, In 7 (4 O and 2 H)", "r²SCAN": 376.0, "LAK": 373.0, "HSE06": 392.0}], "agreement": {"margin": 2.0, "all methods": {"on_each_member's_sign": {"agree": 2, "disagree": 0}, "on_each_pair's_order": {"agree": 1, "disagree": 0}}, "LAK against r²SCAN": {"on_each_member's_sign": {"agree": 2, "disagree": 0}, "on_each_pair's_order": {"agree": 1, "disagree": 0}, "mean_difference": -4.5, "mean_absolute_difference_as_percent_of_the_mean_size": 1.3, "mean_absolute_difference_in_changes_between_members_as_percent_of_their_mean_size": 6.8}, "HSE06 against r²SCAN": {"on_each_member's_sign": {"agree": 2, "disagree": 0}, "on_each_pair's_order": {"agree": 1, "disagree": 0}, "mean_difference": 14.5, "mean_absolute_difference_as_percent_of_the_mean_size": 4.1, "mean_absolute_difference_in_changes_between_members_as_percent_of_their_mean_size": 6.8}}}, {"quantity": "the size of ¹⁷O's C_Q at the most changed O within 4 Å at charge 0, in MHz", "methods_and_checks": ["Plane-wave PAW DFT in VASP 6.6.1, with the potentials In_d, Ga_d_GW, Zn, O and H, at 450 eV, in a periodic amorphous cell of about 72 metal atoms, made self-consistent at the one k-point (¼, ¼, ¼). Each run begins with a rough one in PBEsol, which in a charged cell gives a BRMIX warning, as it starts from neutral atoms. Every run is a single point at a structure that r²SCAN relaxed in our DFT code, in a cell that a learned potential had quenched. A defect's structure is a minimum from a search about one site. It needn't be the lowest there, nor its charge the stable one. The cell has one defect for about 100 O, and a uniform background cancels any charge. Its O are matched to the perfect film's by the least movement, which also names any vacant site, and a distance from the defect is from the nearest of that site and its H. r²SCAN and LAK are meta-GGAs, and HSE06 is a screened hybrid. A quadrupole coupling, as NMR sees it, is C_Q = eQV_zz/h, where V_zz is the largest principal value in size of the electric field gradient at the nucleus, with the atoms at rest and no spin. η is that tensor's asymmetry, from 0 to 1, and near 1 the sign of C_Q means little. Q is 2.85783 for ²H, −25.58 for ¹⁷O, 772 for ¹¹⁵In, 107 for ⁷¹Ga and 122 for ⁶⁷Zn, in mb (Pyykkö, Mol. Phys. 116, 1328, 2018), the last good to 8%. The cores are frozen, so their polarisation is left out. The atoms described are any H, any hydroxyl's O, the nearest metal to any H on metal and, where electrons are trapped, the nearby metal or pair of metals whose spheres gain most s electrons in r²SCAN. Beside an H, those must also match the metals that hold the electrons in our DFT code. If that leaves no O or no metal, the most changed one is added, which is that within 4 Å whose 1s level the defect moves most, up or down. In, Ga and Zn count as bonded to O within 2.65, 2.35 and 2.5 Å, and to H within 2.45, 2.2 and 2.25, and H to O within 1.3. Against PySCF's r²SCAN with all electrons in 11 small molecules, the gradients at In, Ga and Zn were on average 10 to 12% too small with the usual potentials, and 2 to 4% with semicore ones, which free the next s and p shells. With either they were about 4% too small at O, and 3% too large at H. In four cells of amorphous InGaZnO₄, semicore potentials raised In's by 10%, Ga's by 9% and Zn's by 4%. No value here is corrected for that. In five defects' cells with the usual potentials, a cutoff of 600 eV or four k-points moved an element's in r²SCAN by under 1% on average. No larger cell was tried, and no second code has repeated a film. Against seven measured couplings of Zn, Ga and O in crystalline oxides and hydroxides, r²SCAN's median miss was 20%, which misses our bar of 15%, LAK's 20% and HSE06's 18%. r²SCAN's were 20 to 26% too small at three Ga, 43% at the one Zn, and up to 17% too large at three O. With semicore potentials, which we tried afterwards, its median miss was 18%. We found none at In or H, or in a film."], "members": [{"member": "cell 1, site 141, O 123 (InZn2)", "r²SCAN": 4.73, "LAK": 4.29, "HSE06": 5.01}, {"member": "cell 2, site 143, O 124 (In2Zn)", "r²SCAN": 4.53, "LAK": 4.21, "HSE06": 4.83}, {"member": "cell 3, site 128, O 105 (InZn2)", "r²SCAN": 4.53, "LAK": 4.27, "HSE06": 4.71}, {"member": "cell 4, site 113, O 100 (In2Zn)", "r²SCAN": 3.57, "LAK": 3.4, "HSE06": 3.72}, {"member": "cell 5, site 147, O 146 (InZn3)", "r²SCAN": 2.65, "LAK": 2.58, "HSE06": 2.65}, {"member": "cell 6, site 120, O 107 (InZn2)", "r²SCAN": 2.27, "LAK": 2.09, "HSE06": 2.41}], "agreement": {"margin": 0.02, "all methods": {"on_each_member's_sign": {"agree": 6, "disagree": 0}, "on_each_pair's_order": {"agree": 13, "disagree": 1, "too_close_to_tell": 1}}, "LAK against r²SCAN": {"on_each_member's_sign": {"agree": 6, "disagree": 0}, "on_each_pair's_order": {"agree": 13, "disagree": 0, "too_close_to_tell": 2}, "mean_difference": -0.24, "mean_absolute_difference_as_percent_of_the_mean_size": 6.5, "mean_absolute_difference_in_changes_between_members_as_percent_of_their_mean_size": 12.6}, "HSE06 against r²SCAN": {"on_each_member's_sign": {"agree": 6, "disagree": 0}, "on_each_pair's_order": {"agree": 14, "disagree": 0, "too_close_to_tell": 1}, "mean_difference": 0.175, "mean_absolute_difference_as_percent_of_the_mean_size": 4.7, "mean_absolute_difference_in_changes_between_members_as_percent_of_their_mean_size": 10.3}}}, {"quantity": "the size of ¹⁷O's C_Q at a hydroxyl's O at charge +2, in MHz", "methods_and_checks": ["Plane-wave PAW DFT in VASP 6.6.1, with the potentials In_d, Ga_d_GW, Zn, O and H, at 450 eV, in a periodic amorphous cell of about 72 metal atoms, made self-consistent at the one k-point (¼, ¼, ¼). Each run begins with a rough one in PBEsol, which in a charged cell gives a BRMIX warning, as it starts from neutral atoms. Every run is a single point at a structure that r²SCAN relaxed in our DFT code, in a cell that a learned potential had quenched. A defect's structure is a minimum from a search about one site. It needn't be the lowest there, nor its charge the stable one. The cell has one defect for about 100 O, and a uniform background cancels any charge. Its O are matched to the perfect film's by the least movement, which also names any vacant site, and a distance from the defect is from the nearest of that site and its H. r²SCAN and LAK are meta-GGAs, and HSE06 is a screened hybrid. A quadrupole coupling, as NMR sees it, is C_Q = eQV_zz/h, where V_zz is the largest principal value in size of the electric field gradient at the nucleus, with the atoms at rest and no spin. η is that tensor's asymmetry, from 0 to 1, and near 1 the sign of C_Q means little. Q is 2.85783 for ²H, −25.58 for ¹⁷O, 772 for ¹¹⁵In, 107 for ⁷¹Ga and 122 for ⁶⁷Zn, in mb (Pyykkö, Mol. Phys. 116, 1328, 2018), the last good to 8%. The cores are frozen, so their polarisation is left out. The atoms described are any H, any hydroxyl's O, the nearest metal to any H on metal and, where electrons are trapped, the nearby metal or pair of metals whose spheres gain most s electrons in r²SCAN. Beside an H, those must also match the metals that hold the electrons in our DFT code. If that leaves no O or no metal, the most changed one is added, which is that within 4 Å whose 1s level the defect moves most, up or down. In, Ga and Zn count as bonded to O within 2.65, 2.35 and 2.5 Å, and to H within 2.45, 2.2 and 2.25, and H to O within 1.3. Against PySCF's r²SCAN with all electrons in 11 small molecules, the gradients at In, Ga and Zn were on average 10 to 12% too small with the usual potentials, and 2 to 4% with semicore ones, which free the next s and p shells. With either they were about 4% too small at O, and 3% too large at H. In four cells of amorphous InGaZnO₄, semicore potentials raised In's by 10%, Ga's by 9% and Zn's by 4%. No value here is corrected for that. In five defects' cells with the usual potentials, a cutoff of 600 eV or four k-points moved an element's in r²SCAN by under 1% on average. No larger cell was tried, and no second code has repeated a film. Against seven measured couplings of Zn, Ga and O in crystalline oxides and hydroxides, r²SCAN's median miss was 20%, which misses our bar of 15%, LAK's 20% and HSE06's 18%. r²SCAN's were 20 to 26% too small at three Ga, 43% at the one Zn, and up to 17% too large at three O. With semicore potentials, which we tried afterwards, its median miss was 18%. We found none at In or H, or in a film."], "members": [{"member": "cell 1, site 141, O 137 (InZn2)", "r²SCAN": 5.37, "LAK": 5.66, "HSE06": 5.42}, {"member": "cell 2, site 143, O 92 (InZn2)", "r²SCAN": 4.68, "LAK": 5.02, "HSE06": 4.7}, {"member": "cell 3, site 128, O 100 (InZn)", "r²SCAN": 7.09, "LAK": 6.8, "HSE06": 7.27}, {"member": "cell 4, site 113, O 128 (Zn3)", "note": "Its form leaves a lasting rearrangement of the film.", "r²SCAN": 3.39, "LAK": 3.47, "HSE06": 3.46}, {"member": "cell 5, site 147, O 105 (In2Zn)", "r²SCAN": 4.49, "LAK": 4.88, "HSE06": 4.45}, {"member": "cell 6, site 120, O 107 (InZn2)", "r²SCAN": 4.83, "LAK": 5.08, "HSE06": 4.89}], "agreement": {"margin": 0.02, "all methods": {"on_each_member's_sign": {"agree": 6, "disagree": 0}, "on_each_pair's_order": {"agree": 15, "disagree": 0}}, "LAK against r²SCAN": {"on_each_member's_sign": {"agree": 6, "disagree": 0}, "on_each_pair's_order": {"agree": 15, "disagree": 0}, "mean_difference": 0.177, "mean_absolute_difference_as_percent_of_the_mean_size": 5.5, "mean_absolute_difference_in_changes_between_members_as_percent_of_their_mean_size": 19.8}, "HSE06 against r²SCAN": {"on_each_member's_sign": {"agree": 6, "disagree": 0}, "on_each_pair's_order": {"agree": 15, "disagree": 0}, "mean_difference": 0.0567, "mean_absolute_difference_as_percent_of_the_mean_size": 1.4, "mean_absolute_difference_in_changes_between_members_as_percent_of_their_mean_size": 5.9}}}, {"quantity": "the size of ⁶⁷Zn's C_Q at the nearest metal to an H on metal at charge 0, in MHz", "methods_and_checks": ["Plane-wave PAW DFT in VASP 6.6.1, with the potentials In_d, Ga_d_GW, Zn, O and H, at 450 eV, in a periodic amorphous cell of about 72 metal atoms, made self-consistent at the one k-point (¼, ¼, ¼). Each run begins with a rough one in PBEsol, which in a charged cell gives a BRMIX warning, as it starts from neutral atoms. Every run is a single point at a structure that r²SCAN relaxed in our DFT code, in a cell that a learned potential had quenched. A defect's structure is a minimum from a search about one site. It needn't be the lowest there, nor its charge the stable one. The cell has one defect for about 100 O, and a uniform background cancels any charge. Its O are matched to the perfect film's by the least movement, which also names any vacant site, and a distance from the defect is from the nearest of that site and its H. r²SCAN and LAK are meta-GGAs, and HSE06 is a screened hybrid. A quadrupole coupling, as NMR sees it, is C_Q = eQV_zz/h, where V_zz is the largest principal value in size of the electric field gradient at the nucleus, with the atoms at rest and no spin. η is that tensor's asymmetry, from 0 to 1, and near 1 the sign of C_Q means little. Q is 2.85783 for ²H, −25.58 for ¹⁷O, 772 for ¹¹⁵In, 107 for ⁷¹Ga and 122 for ⁶⁷Zn, in mb (Pyykkö, Mol. Phys. 116, 1328, 2018), the last good to 8%. The cores are frozen, so their polarisation is left out. The atoms described are any H, any hydroxyl's O, the nearest metal to any H on metal and, where electrons are trapped, the nearby metal or pair of metals whose spheres gain most s electrons in r²SCAN. Beside an H, those must also match the metals that hold the electrons in our DFT code. If that leaves no O or no metal, the most changed one is added, which is that within 4 Å whose 1s level the defect moves most, up or down. In, Ga and Zn count as bonded to O within 2.65, 2.35 and 2.5 Å, and to H within 2.45, 2.2 and 2.25, and H to O within 1.3. Against PySCF's r²SCAN with all electrons in 11 small molecules, the gradients at In, Ga and Zn were on average 10 to 12% too small with the usual potentials, and 2 to 4% with semicore ones, which free the next s and p shells. With either they were about 4% too small at O, and 3% too large at H. In four cells of amorphous InGaZnO₄, semicore potentials raised In's by 10%, Ga's by 9% and Zn's by 4%. No value here is corrected for that. In five defects' cells with the usual potentials, a cutoff of 600 eV or four k-points moved an element's in r²SCAN by under 1% on average. No larger cell was tried, and no second code has repeated a film. Against seven measured couplings of Zn, Ga and O in crystalline oxides and hydroxides, r²SCAN's median miss was 20%, which misses our bar of 15%, LAK's 20% and HSE06's 18%. r²SCAN's were 20 to 26% too small at three Ga, 43% at the one Zn, and up to 17% too large at three O. With semicore potentials, which we tried afterwards, its median miss was 18%. We found none at In or H, or in a film."], "members": [{"member": "cell 2, site 143, Zn 14 (3 O and 1 H)", "r²SCAN": 15.5, "LAK": 15.5, "HSE06": 15.9}, {"member": "cell 2, site 143, Zn 68 (3 O and 1 H)", "r²SCAN": 34.6, "LAK": 35.2, "HSE06": 35.4}, {"member": "cell 3, site 128, Zn 31 (3 O and 1 H)", "r²SCAN": 12.6, "LAK": 12.9, "HSE06": 12.8}, {"member": "cell 3, site 128, Zn 48 (3 O and 1 H)", "r²SCAN": 9.1, "LAK": 9.4, "HSE06": 9.4}, {"member": "cell 4, site 113, Zn 46 (2 O and 2 H)", "r²SCAN": 26.9, "LAK": 27.3, "HSE06": 27.9}, {"member": "cell 4, site 113, Zn 70 (3 O and 1 H)", "r²SCAN": 19.6, "LAK": 20.0, "HSE06": 20.0}, {"member": "cell 5, site 147, Zn 26 (2 O and 1 H)", "r²SCAN": 54.2, "LAK": 55.5, "HSE06": 55.5}, {"member": "cell 5, site 147, Zn 57 (3 O and 1 H)", "r²SCAN": 11.3, "LAK": 11.5, "HSE06": 11.5}, {"member": "cell 6, site 120, Zn 41 (3 O and 1 H)", "r²SCAN": 9.4, "LAK": 9.7, "HSE06": 9.8}, {"member": "cell 6, site 120, Zn 65 (3 O and 1 H)", "r²SCAN": 16.2, "LAK": 16.4, "HSE06": 16.3}], "agreement": {"margin": 0.2, "all methods": {"on_each_member's_sign": {"agree": 10, "disagree": 0}, "on_each_pair's_order": {"agree": 45, "disagree": 0}}, "LAK against r²SCAN": {"on_each_member's_sign": {"agree": 10, "disagree": 0}, "on_each_pair's_order": {"agree": 45, "disagree": 0}, "mean_difference": 0.4, "mean_absolute_difference_as_percent_of_the_mean_size": 1.9, "mean_absolute_difference_in_changes_between_members_as_percent_of_their_mean_size": 2.3}, "HSE06 against r²SCAN": {"on_each_member's_sign": {"agree": 10, "disagree": 0}, "on_each_pair's_order": {"agree": 45, "disagree": 0}, "mean_difference": 0.51, "mean_absolute_difference_as_percent_of_the_mean_size": 2.4, "mean_absolute_difference_in_changes_between_members_as_percent_of_their_mean_size": 2.9}}}, {"quantity": "the size of ⁶⁷Zn's C_Q at the nearest metal to an H on metal at charge +2, in MHz", "methods_and_checks": ["Plane-wave PAW DFT in VASP 6.6.1, with the potentials In_d, Ga_d_GW, Zn, O and H, at 450 eV, in a periodic amorphous cell of about 72 metal atoms, made self-consistent at the one k-point (¼, ¼, ¼). Each run begins with a rough one in PBEsol, which in a charged cell gives a BRMIX warning, as it starts from neutral atoms. Every run is a single point at a structure that r²SCAN relaxed in our DFT code, in a cell that a learned potential had quenched. A defect's structure is a minimum from a search about one site. It needn't be the lowest there, nor its charge the stable one. The cell has one defect for about 100 O, and a uniform background cancels any charge. Its O are matched to the perfect film's by the least movement, which also names any vacant site, and a distance from the defect is from the nearest of that site and its H. r²SCAN and LAK are meta-GGAs, and HSE06 is a screened hybrid. A quadrupole coupling, as NMR sees it, is C_Q = eQV_zz/h, where V_zz is the largest principal value in size of the electric field gradient at the nucleus, with the atoms at rest and no spin. η is that tensor's asymmetry, from 0 to 1, and near 1 the sign of C_Q means little. Q is 2.85783 for ²H, −25.58 for ¹⁷O, 772 for ¹¹⁵In, 107 for ⁷¹Ga and 122 for ⁶⁷Zn, in mb (Pyykkö, Mol. Phys. 116, 1328, 2018), the last good to 8%. The cores are frozen, so their polarisation is left out. The atoms described are any H, any hydroxyl's O, the nearest metal to any H on metal and, where electrons are trapped, the nearby metal or pair of metals whose spheres gain most s electrons in r²SCAN. Beside an H, those must also match the metals that hold the electrons in our DFT code. If that leaves no O or no metal, the most changed one is added, which is that within 4 Å whose 1s level the defect moves most, up or down. In, Ga and Zn count as bonded to O within 2.65, 2.35 and 2.5 Å, and to H within 2.45, 2.2 and 2.25, and H to O within 1.3. Against PySCF's r²SCAN with all electrons in 11 small molecules, the gradients at In, Ga and Zn were on average 10 to 12% too small with the usual potentials, and 2 to 4% with semicore ones, which free the next s and p shells. With either they were about 4% too small at O, and 3% too large at H. In four cells of amorphous InGaZnO₄, semicore potentials raised In's by 10%, Ga's by 9% and Zn's by 4%. No value here is corrected for that. In five defects' cells with the usual potentials, a cutoff of 600 eV or four k-points moved an element's in r²SCAN by under 1% on average. No larger cell was tried, and no second code has repeated a film. Against seven measured couplings of Zn, Ga and O in crystalline oxides and hydroxides, r²SCAN's median miss was 20%, which misses our bar of 15%, LAK's 20% and HSE06's 18%. r²SCAN's were 20 to 26% too small at three Ga, 43% at the one Zn, and up to 17% too large at three O. With semicore potentials, which we tried afterwards, its median miss was 18%. We found none at In or H, or in a film."], "members": [{"member": "cell 2, site 143, Zn 14 (3 O and 1 H)", "r²SCAN": 12.2, "LAK": 12.2, "HSE06": 12.4}, {"member": "cell 3, site 128, Zn 48 (3 O and 1 H)", "r²SCAN": 6.3, "LAK": 6.6, "HSE06": 6.7}, {"member": "cell 4, site 113, Zn 34 (3 O and 1 H)", "note": "Its form leaves a lasting rearrangement of the film.", "r²SCAN": 22.6, "LAK": 22.8, "HSE06": 22.9}, {"member": "cell 5, site 147, Zn 57 (3 O and 1 H)", "r²SCAN": 15.3, "LAK": 15.7, "HSE06": 15.6}, {"member": "cell 6, site 120, Zn 42 (3 O and 1 H)", "r²SCAN": 11.1, "LAK": 11.4, "HSE06": 11.2}], "agreement": {"margin": 0.2, "all methods": {"on_each_member's_sign": {"agree": 5, "disagree": 0}, "on_each_pair's_order": {"agree": 10, "disagree": 0}}, "LAK against r²SCAN": {"on_each_member's_sign": {"agree": 5, "disagree": 0}, "on_each_pair's_order": {"agree": 10, "disagree": 0}, "mean_difference": 0.24, "mean_absolute_difference_as_percent_of_the_mean_size": 1.8, "mean_absolute_difference_in_changes_between_members_as_percent_of_their_mean_size": 2.4}, "HSE06 against r²SCAN": {"on_each_member's_sign": {"agree": 5, "disagree": 0}, "on_each_pair's_order": {"agree": 10, "disagree": 0}, "mean_difference": 0.26, "mean_absolute_difference_as_percent_of_the_mean_size": 1.9, "mean_absolute_difference_in_changes_between_members_as_percent_of_their_mean_size": 1.9}}}]}